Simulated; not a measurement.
{"formula": "MgAg7Zn4", "space_group": "P-1", "property": "electric field gradients and quadrupole couplings", "method": {"name": "r²SCAN", "program": "dft", "known_error": "In our tests on 74 crystals, 83 quadrupole couplings of various elements lay typically 10% from the measured ones, and within 25% four times in five, though small ones can be far off."}, "notes": ["The gradients are for atoms at rest. Vzz is the tensor's principal value of largest size. A coupling is the size of eQVzz/h, for the isotope's tabulated quadrupole moment Q (Stone, IAEA, INDC(NDS)-0833, 2021). A site's number counts its element's sites in the structure's order."], "caution": "Some of these results are doubtful; see the notes after them.", "structure": {"cell": {"a": 5.09, "b": 5.551, "c": 7.389, "alpha": 77.44, "beta": 73.33, "gamma": 89.13}, "sites": [["Mg", "1a", 0, 0, 0], ["Ag", "1c", 0, 0.5, 0], ["Ag", "2i", 0.1741, 0.913, 0.3459], ["Ag", "2i", 0.3193, 0.3312, 0.6565], ["Ag", "2i", 0.494, 0.7494, 1.0009], ["Zn", "2i", 0.1648, 0.4199, 0.325], ["Zn", "2i", 0.348, 0.825, 0.6683]], "relaxed_in": "r²SCAN", "starting_structure": "a calculated one from the Alexandria database"}, "values": {"sites": {"Mg": {"Vzz_1e21_V_per_m2": 0.43, "asymmetry": 0.56, "isotope": "25Mg", "quadrupole_coupling_size_MHz": 2.07, "highest_NQR_line_MHz": 0.587}, "Ag1": {"Vzz_1e21_V_per_m2": 4.92, "asymmetry": 0.69}, "Ag2": {"Vzz_1e21_V_per_m2": -3.46, "asymmetry": 0.58}, "Ag3": {"Vzz_1e21_V_per_m2": -2.18, "asymmetry": 0.91}, "Ag4": {"Vzz_1e21_V_per_m2": -1.66, "asymmetry": 0.92}, "Zn1": {"Vzz_1e21_V_per_m2": -1.53, "asymmetry": 0.64, "Vzz_axis": "at 30° to its shortest bond (to Ag)", "isotope": "67Zn", "quadrupole_coupling_size_MHz": 4.51, "highest_NQR_line_MHz": 1.27}, "Zn2": {"Vzz_1e21_V_per_m2": 1.2, "asymmetry": 0.86, "Vzz_axis": "along its bonds to Ag and Zn", "isotope": "67Zn", "quadrupole_coupling_size_MHz": 3.55, "highest_NQR_line_MHz": 0.961}}}, "ground_state": {"method": "r²SCAN", "program": "dft", "energy_above_hull_meV_per_atom": 21, "magnetic_order": "none"}, "notes_on_the_results": {"notes": ["At Zn1, a coarser mesh of k-points changes the gradient by 12%.", "At Zn2, a coarser mesh of k-points changes the gradient by 10%.", "At Mg, Ag1, Ag2, Ag3 and Ag4, a coarser mesh of k-points may change the gradient by up to a quarter, or by 0.04 × 10²¹ V/m² where it is small.", "Where the asymmetry is near 1, Vzz's sign and axis say little."]}, "run_times": {"this_property": ["r²SCAN single point with electric field gradients, 2 runs (12 atoms): 29 s (480 k-points) and 60 s (1,056 k-points) on 16 vCPUs (AMD EPYC)."]}}